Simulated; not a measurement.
{"formula": "C10H11NOS", "space_group": "P-1", "property": "spin–orbit splittings at the band edges", "method": {"name": "r²SCAN with spin–orbit coupling", "program": "dft", "known_error": "In our tests on 11 semiconductors with no atom heavier than tellurium, r²SCAN's split-off energies were typically 5% under the measured ones (in Carrier and Wei, arXiv:cond-mat/0403409), while its gaps are usually too narrow, and its spin splittings have had only one test against measurement (Sakano et al., arXiv:1205.3005)."}, "notes": ["The bands, and so the gap, were made self-consistent with spin–orbit coupling, with no atom moved.", "The crystal has an inversion, which with time reversal keeps every level twofold, so no band's spins are split.", "Coordinates of k are in the reciprocal axes of the conventional cell.", "The remaining notes are on the crystal's structure and ground state.", "In a crystal of molecules, the gap in r²SCAN+rVV10 was typically 35 to 45% narrower than by G₀W₀ in our tests."], "structure": {"cell": {"a": 6.163, "b": 8.013, "c": 8.93, "alpha": 84.14, "beta": 79.37, "gamma": 77.98}, "sites": [["C", "2i", 0.0013, 0.3821, 0.171], ["C", "2i", -0.0061, 0.1304, 0.7898], ["C", "2i", 0.0123, 0.1917, 0.6335], ["C", "2i", 0.0439, 0.7161, 0.6741], ["C", "2i", 0.1818, 0.7035, 0.3995], ["C", "2i", 0.2139, 0.8126, 0.1274], ["C", "2i", 0.2119, 0.617, 0.5523], ["C", "2i", 0.2167, 0.1463, 0.5143], ["C", "2i", 0.2435, 0.3018, 0.1062], ["C", "2i", 0.347, 0.2268, 0.2454], ["H", "2i", 0.0112, 0.4827, 0.812], ["H", "2i", 0.1034, 0.8322, 0.6874], ["H", "2i", 0.12, 0.6282, 0.9005], ["H", "2i", 0.131, 0.0467, 0.8364], ["H", "2i", 0.1861, 0.4849, 0.5588], ["H", "2i", 0.2763, 0.837, 0.0073], ["H", "2i", 0.2527, 0.1966, 0.0344], ["H", "2i", 0.2587, 0.0075, 0.5034], ["H", "2i", 0.3397, 0.3921, 0.0399], ["H", "2i", 0.3643, 0.1795, 0.5472], ["H", "2i", 0.3808, 0.6129, 0.5759], ["O", "2i", 0.4536, 0.8358, 0.7519], ["N", "2i", 0.181, 0.2356, 0.3684], ["S", "2i", 0.3874, 0.6832, 0.24]], "relaxed_in": "r²SCAN+rVV10", "starting_structure": "a measured one from the Crystallography Open Database"}, "values": {"r²SCAN_gap_without_the_coupling_eV": 4.01, "r²SCAN_gap_with_the_coupling_eV": 4.01, "valence_top_at": "zone-boundary point k = (0, 0, 0.5)", "conduction_bottom_at": "zone-boundary point k = (0.5, 0, 0)", "valence_spin_splitting_meV": 0, "valence_spin_splitting_coefficient_α_eV_Å": 0, "conduction_spin_splitting_meV": 0, "conduction_spin_splitting_coefficient_α_eV_Å": 0}, "ground_state": {"method": "r²SCAN+rVV10", "program": "dft", "energy_above_hull_meV_per_atom": 152, "magnetic_order": "none"}, "notes_on_the_results": {"notes": ["Without the coupling, neither edge is a threefold level that lies clear of the other bands, so no split-off energy is given.", "The remaining notes are on the crystal's structure and ground state.", "Its volume ends 8% smaller than in the measured structure from which it began. The calculation leaves out thermal and zero-point expansion."]}, "run_times": {"this_property": ["r²SCAN single point, 2 runs (48 atoms): 5 s (24 k-points) and 14 s (96 k-points) on 16 vCPUs (AMD EPYC).", "r²SCAN single point with band energies, 3 runs (48 atoms, 24 k-points): from 6 s (bands at 15 k-points) to 20 s (bands at 117 k-points) on 16 vCPUs (AMD EPYC), summing to 37 s.", "r²SCAN+SOC single point with band energies (48 atoms, 24 k-points, with a search for the band edges over many further k-points): 16 s on 16 vCPUs (AMD EPYC).", "Together these used 19 vCPU-minutes."]}}